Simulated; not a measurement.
{"formula": "Mg3Pd2Sn", "space_group": "Cmmm", "property": "relaxed structure and formation energy", "method": {"name": "r²SCAN", "program": "dft", "known_error": "On alloys and other crystals with few anions or none in our tests, it missed measured formation enthalpies by 0.05 eV per atom and volumes by 1.5% on average. Its competing phases and elements may have used any of our builds. Put on one zero, their energies agreed within 0.13 meV per atom in nine of ten, but about one magnetic run in fifty ended in another state."}, "notes": ["A learned potential took the relaxation's first steps, and DFT finished it. No distortion of lower symmetry was looked for, except any that an order of spins or orbitals brings, so the crystal may be unstable against one.", "The values with spin–orbit coupling rest on a further run, with no atom moved. All the others leave it out.", "The hull is built from a list of measured and predicted phases of these elements, in the same method. Most of those were relaxed by a learned potential and then loosely by DFT, which in a few left the potential's cell as it was.", "In our tests the cohesive energies of 22 transition metals missed by 0.4 eV per atom on average, and a compound carries its elements' errors in proportion.", "The states at the Fermi level are averaged over about 0.1 eV.", "A label such as Mg1 counts that element's sites, in the structure's order.", "The formation energy is relative to hcp Mg, fcc Pd (ferromagnetic in r²SCAN, unlike the real metal; the moments lower that metal by about 10 meV per Pd atom) and grey Sn.", "r²SCAN puts grey tin, the reference for Sn, about 0.1 eV per atom too far below white tin, the metal (against the real difference in Mehl et al., arXiv:2010.07168). So a metal's formation energy can be about 0.1 eV too high for each Sn atom, as our fit to measured intermetallics also finds, with a wide scatter. That changes its energy above the hull only where elemental Sn is a competing phase."], "structure": {"cell": {"a": 4.354, "b": 13.162, "c": 3.712}, "sites": [["Mg", "2a", 0, 0, 0], ["Mg", "4j", 0, 0.178, 0.5], ["Pd", "4i", 0, 0.3364, 0], ["Sn", "2c", 0.5, 0, 0.5]], "relaxed_in": "r²SCAN", "before_relaxation": {"source": "a calculated one from the Alexandria database", "space_group": "Cmmm", "cell": {"a": 4.311, "b": 13.041, "c": 3.858}, "sites": [["Mg", "2a", 0, 0, 0], ["Mg", "4j", 0, 0.1769, 0.5], ["Pd", "4i", 0, 0.3357, 0], ["Sn", "2c", 0.5, 0, 0.5]]}}, "values": {"formation_energy_eV_per_atom": -0.492, "energy_above_hull_meV_per_atom": 70, "cohesive_energy_eV_per_atom": 3.26, "band_gap_eV": 0.0, "states_at_fermi_level_per_eV_per_atom": 0.24, "unenhanced_sommerfeld_coefficient_mJ_per_K2_per_mol_of_atoms": 0.56, "density_g_per_cm3": 6.31, "volume_Å3_per_atom": 17.73, "magnetic_order": "none", "formation_energy_with_spin_orbit_eV_per_atom": -0.489, "band_gap_with_spin_orbit_eV": 0.0, "states_at_fermi_level_with_spin_orbit_per_eV_per_atom": 0.24, "dimensions_of_bonding": 3, "is_polar": false, "nearest_neighbours_Å": {"Mg–Pd": 2.79, "Pd–Sn": 2.84, "Mg–Sn": 2.86}, "neighbours": {"Mg1": "4 Sn at 2.86 Å, 4 Mg at 2.99 Å and 4 Pd at 3.06 Å", "Mg2": "6 Pd (2 at 2.79 and 4 at 2.87 Å), 4 Mg (2 at 2.89 and 2 at 2.99 Å) and 2 Sn at 3.20 Å [cuboctahedron]", "Pd": "8 Mg (2 at 2.79, 4 at 2.87 and 2 at 3.06 Å), 2 Sn at 2.84 Å and 2 Pd at 3.15 Å [cuboctahedron]", "Sn": "4 Pd at 2.84 Å and 8 Mg (4 at 2.86 and 4 at 3.20 Å) [cuboctahedron]"}, "shortest_distances_of_other_pairs_Å": {"Sn–Sn": 3.71}, "lowest_mixture_of_other_formulas": [{"formula": "MgPd", "space_group": "Pm-3m", "share_of_atoms": 0.467, "formation_energy_eV_per_atom": -0.717, "structure_is_from": "the Materials Project"}, {"formula": "Mg2Sn", "space_group": "Fm-3m", "share_of_atoms": 0.3, "formation_energy_eV_per_atom": -0.26, "structure_is_from": "the Materials Project"}, {"formula": "Mg2Pd3Sn2", "space_group": "R3m", "share_of_atoms": 0.233, "formation_energy_eV_per_atom": -0.64, "structure_is_from": "OQMD"}], "energy_above_that_mixture_meV_per_atom": 70}, "notes_on_the_results": {"notes": ["Another structure of this formula, one from Alexandria in space group P4/mmm, lies 28 meV per atom below the crystal. That structure has a formation energy of −0.520 eV per atom and 18.1 Å³ per atom, and is listed with 6 atoms in its primitive cell. On its own mesh of k-points, that structure's gap is zero in r²SCAN.", "No lower state came from starting with parallel spins."]}, "run_times": {"relaxation_and_ground_state": ["The learned potential PET-MAD, first guess at the structure, which DFT may not use (6 atoms): 9 s on 4 vCPUs (Intel Xeon).", "r²SCAN single point, 5 runs (6 atoms): from 9 s (288 k-points, light settings) to 27 s (288 k-points, spin-polarised, light settings) on 4 vCPUs (Intel Xeon), summing to 80 s.", "r²SCAN relaxation (6 atoms, 336 k-points, 8 steps): 21 s on 4 vCPUs (Intel Xeon).", "r²SCAN relaxation (6 atoms, 864 k-points, 5 steps): 9 s on 16 vCPUs (AMD EPYC).", "r²SCAN single point with band energies (6 atoms, 378 k-points, bands at 334 k-points): 5 s on 16 vCPUs (AMD EPYC).", "r²SCAN single point with density of states (6 atoms, 192 k-points, 1,536-point k-mesh for the density of states): 12 s on 4 vCPUs (Intel Xeon).", "r²SCAN+SOC single point with density of states (6 atoms, 192 k-points, 1,536-point k-mesh for the density of states): 14 s on 16 vCPUs (AMD EPYC).", "Together these used 16 vCPU-minutes."]}}